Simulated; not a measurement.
{"formula": "La2Ti3O9", "space_group": "I23", "property": "band gap", "method": {"name": "HSE06, without phonons or spin–orbit coupling, but for the values that name the coupling", "program": "dft", "known_error": "In our tests on 25 oxides of early transition metals to which it gave 2 to 4 eV, HSE06 missed the measured gap, mostly an edge of absorption, by 0.4 eV on average, and was usually too wide."}, "caution": "The crystal's structure or ground state is in some doubt; see the notes after the results.", "structure": {"cell": {"a": 9.071}, "sites": [["La", "8c", 0.1962, 0.1962, 0.1962], ["Ti", "12e", 0.3437, 0.5, 0], ["O", "12d", 0.3579, 0, 0], ["O", "24f", 0.0288, 0.3234, 0.7129]], "relaxed_in": "r²SCAN", "starting_structure": "a calculated one from the Materials Project"}, "values": {"band_gap_eV": 3.46, "gap_type": "direct", "valence_top_at": "Γ", "conduction_bottom_at": "Γ", "least_direct_gap_eV": 3.46, "band_gap_with_spin_orbit_eV": 3.44}, "ground_state": {"method": "r²SCAN", "program": "dft", "energy_above_hull_meV_per_atom": 103, "band_gap_eV": 2.39, "magnetic_order": "none"}, "notes_on_the_results": {"notes": ["The gap with spin–orbit coupling is HSE06's, less the 0.02 eV that the coupling takes from the gap in r²SCAN on this structure.", "The remaining notes are on the crystal's structure and ground state.", "Another structure of this formula, one from the Materials Project in space group C2, lies 72 meV per atom below the crystal."]}, "run_times": {"this_property": ["HSE06 single point with band energies (28 atoms, 3×3×3 k-mesh, bands at 3 k-points): 37 s on 16 vCPUs (AMD EPYC).", "r²SCAN+SOC single point with band energies (28 atoms, 3×3×3 k-mesh, with a search for the band edges over many further k-points): 65 s on 16 vCPUs (AMD EPYC).", "Together these used 27 vCPU-minutes.", "Of these, the runs added for a study of the band edges with spin–orbit coupling (methods run: r²SCAN+SOC) used 17 vCPU-minutes.", "A calculation may also rest on runs that weren't added for it."]}}